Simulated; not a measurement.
{"title": "PH₃(g) + H* → PH₂* + H₂(g), at a surface Si atom on H-covered Si(001)-2×1, strained by −1.5% in its plane", "sort": "exchange with a surface group", "process": "epitaxy on Si from the vapour, or its doping, pretreatment or contamination", "equation": "PH₃(g) + H* → PH₂* + H₂(g)", "surface": "H-covered Si(001)-2×1, strained by −1.5% in its plane: rows of dimers, eight to a cell. Each dangling bond bears H. The site is a surface Si atom. In the equation, * marks a group on the surface.", "molecules": ["phosphine"], "series": [{"series": "exchange with a surface group, as the strain changes (reaction: PH₃(g) + H* → PH₂* + H₂(g); crystal: Si; face: (001)-2×1; cover of the other sites: H; at a surface Si atom)", "what_changes": "the strain", "here": "strained by −1.5% in its plane"}, {"series": "exchange with a surface group, as the reaction changes (crystal: Si; face: (001)-2×1; cover of the other sites: H; strain: strained by −1.5% in its plane; at a surface Si atom)", "what_changes": "the reaction", "here": "PH₃(g) + H* → PH₂* + H₂(g)"}], "method": {"slab": "The slab has 7 atomic layers, and was built, before its strain, at the bulk's r²SCAN+rVV10 lattice constants. Its lowest two layers are held, as is the underside's ending of H. The top's reconstruction and cover were chosen, and weren't tested against others. For this record DFT relaxed all but the 64 held atoms of the slab's 160 (Si₁₁₂H₄₈), in a periodic cell of 15.14 by 15.14 Å at 90° (2.29 nm²) that is 27.5 Å high.", "dft": "Plane-wave PAW DFT in our DFT code, with a cutoff of 510 eV (around which the plane waves fade out), the single k-point (0.25, 0.25), Gaussian smearing of 0.02 eV and a dipole correction. Each gas is one molecule in a box, at the same cutoff. Structures were converged on r²SCAN+rVV10's own forces, to 0.03 eV/Å unless a doubt says otherwise, by our optimiser, in which a learned potential only chooses the next point. Each energy is then a single point with a search for lower electronic states, magnetic ones included. The values in HSE06-D3(BJ), rev-vdW-DF2, RPBE and ωB97M-V are such single points on r²SCAN+rVV10's structures, and not those methods' own minima or saddles. RPBE has no dispersion term, so can put a state that dispersion binds, as it does a large adsorbed molecule, far too high.", "search": "Paths were searched with the potential PET-MAD (PET-MAD-S 1.6, learned from r²SCAN without spin), with D3(BJ) added. From 1 choice of reacting atoms it relaxed 144 poses with the bonds half made, tried to climb from 22 of them to saddles, and drove the bonds from 10 other starts, and found 23 paths, repeats included. 2 of the lowest paths were then tried in DFT. The record gives one that runs downhill from the gas if there is one, and otherwise the lowest, preferring those without side reactions. Each saddle has a negative curvature in DFT, and was followed down on both sides. A lower path, or another reaction altogether, may exist. Any barrier between the gas and the path's start wasn't searched for in DFT.", "clusters": "A value “on a cluster” is the slab's in ωB97M-V, plus the named method's less ωB97M-V's on H13PSi4, which is cut from each structure around the reacting atoms, with H on its 8 cut bonds. A gas is its own cluster. Those runs are our DFT code's, all-electron and scalar-relativistic, with the functionals in x2c-TZVPPall with added diffuse functions, and with no counterpoise correction. CCSD(T) is on restricted Hartree–Fock orbitals, with a frozen core and frozen natural orbitals, in x2c-TZVPPall, and MP2 adds the step to x2c-QZVPPall with diffuse functions, without extrapolating. Whatever the cluster leaves out, such as most of a molecule's binding by dispersion, stays the hybrid's. As a test of the cut, the change from r²SCAN+rVV10 to ωB97M-V in the barrier differs by 0.05 eV between cluster and slab, or 2% of that value.", "zero_point_terms": "They are harmonic, from the vibrations of 10 atoms at and around the reacting bonds, with all the others held. Each is for r²SCAN+rVV10's own states, and needn't suit a method whose value is between others.", "warnings": "The optimiser's points go through the program's interface for dynamics, which can warn of a trajectory's energy whenever the search jumps to an unrelated structure. A real change of electronic state at a given structure shows against its single point, and is then listed as a doubt."}, "known_errors": ["This sort of step hasn't been checked against measurements. Where 17 of our saddles' energies from the gas were set against experiments, mostly for small molecules on silicon and metals, r²SCAN+rVV10 was off by 0.38 eV on average (70% of their mean size), and too low in 16. On the same structures the error was 0.30 eV (55%) in rev-vdW-DF2, 0.28 eV (51%) in RPBE.", "In 94 random steps of this kind, a second search with two to four times the tries found a path more than 0.1 eV lower, or one with no barrier, in 6, where barriers averaged 1.0 eV. Six slower ones hadn't ended, and neither search can find a mechanism that wasn't among its routes.", "On our structures, mostly of non-metals, VASP's single points repeated 133 of r²SCAN+rVV10's barriers to 0.008 eV on average (1% of their mean size), and 159 reaction energies to 0.012 eV (1%). A finer k-mesh moved such values by under 0.01 eV on average (under 1%), and by 0.17 eV at most.", "Energies are electronic ones, extrapolated to no smearing, with no zero-point, thermal or entropy terms and no spin–orbit coupling. They hold for this slab and coverage, and the slab's size wasn't varied for this case."], "reacting_bonds": {"site_and_mechanism": "the two bonds swap partners", "bonds_to_form": ["P161–Si11", "H162–H159"], "bonds_to_break": ["P161–H162", "Si11–H159"]}, "outcome": "One saddle was found on the path.", "values": [{"quantity": "barrier", "definition": "The energy of the saddle less that of the path's start.", "eV": {"r²SCAN+rVV10": 2.1, "CCSD(T) on a cluster": 2.55, "HSE06-D3(BJ)": 2.15, "rev-vdW-DF2": 2.03, "RPBE": 2.09, "ωB97M-V": 2.57}, "agreement": "The slab's 4 methods with dispersion span 0.54 eV, or 26% of r²SCAN+rVV10's value.", "zero_point_term_to_add_eV": {"r²SCAN+rVV10": -0.09}}, {"quantity": "saddle's energy from the gas", "definition": "The energy of the saddle less that of the reactants apart. It's negative where the saddle lies below the gas's level.", "eV": {"r²SCAN+rVV10": 1.92, "CCSD(T) on a cluster": 2.29, "HSE06-D3(BJ)": 1.86, "rev-vdW-DF2": 1.84, "RPBE": 2.31, "ωB97M-V": 2.31}, "agreement": "The slab's 4 methods with dispersion agree on the sign, and span 0.47 eV, or 24% of r²SCAN+rVV10's value. RPBE, without dispersion, has the same sign as r²SCAN+rVV10.", "zero_point_term_to_add_eV": {"r²SCAN+rVV10": -0.05}}, {"quantity": "reverse barrier", "definition": "The energy of the saddle less that of the path's end.", "eV": {"r²SCAN+rVV10": 2.22, "CCSD(T) on a cluster": 2.58, "HSE06-D3(BJ)": 2.27, "rev-vdW-DF2": 2.19, "RPBE": 2.36, "ωB97M-V": 2.57}, "agreement": "The slab's 4 methods with dispersion span 0.38 eV, or 17% of r²SCAN+rVV10's value.", "zero_point_term_to_add_eV": {"r²SCAN+rVV10": 0.0}}, {"quantity": "largest rise", "definition": "Each method's own largest rise from one state to a later one, between the reactants and the products, among the states that it calculated. In r²SCAN+rVV10 it's from the path's start to the saddle.", "eV": {"r²SCAN+rVV10": 2.1, "CCSD(T) on a cluster": 2.55, "HSE06-D3(BJ)": 2.15, "rev-vdW-DF2": 2.03, "RPBE": 2.31, "ωB97M-V": 2.57}, "agreement": "The slab's 4 methods with dispersion span 0.54 eV, or 26% of r²SCAN+rVV10's value.", "zero_point_term_to_add_eV": {"r²SCAN+rVV10": -0.09}}, {"quantity": "adsorption energy", "definition": "The energy of the path's start less that of the reactants apart. It's negative where the gas binds, before it reacts. Only places near the reacting sites were searched.", "eV": {"r²SCAN+rVV10": -0.18, "CCSD(T) on a cluster": -0.25, "HSE06-D3(BJ)": -0.29, "rev-vdW-DF2": -0.19, "RPBE": 0.22, "ωB97M-V": -0.26}, "agreement": "The slab's 4 methods with dispersion agree on the sign, and span 0.11 eV, or 61% of r²SCAN+rVV10's value. RPBE, without dispersion, has the opposite sign to r²SCAN+rVV10.", "zero_point_term_to_add_eV": {"r²SCAN+rVV10": 0.05}}, {"quantity": "reaction energy", "definition": "The energy of the products apart less that of the reactants apart. It's negative where the step releases energy. The surface after was relaxed from this path's end, and may not be in its lowest form.", "eV": {"r²SCAN+rVV10": -0.27, "CCSD(T) on a cluster": -0.24, "HSE06-D3(BJ)": -0.36, "rev-vdW-DF2": -0.31, "RPBE": -0.05, "ωB97M-V": -0.21}, "agreement": "The slab's 4 methods with dispersion agree on the sign, and span 0.15 eV, or 56% of r²SCAN+rVV10's value. RPBE, without dispersion, has the same sign as r²SCAN+rVV10.", "zero_point_term_to_add_eV": {"r²SCAN+rVV10": -0.1}}, {"quantity": "reaction energy before anything leaves", "definition": "The energy of the path's end less that of the reactants apart.", "eV": {"r²SCAN+rVV10": -0.3, "CCSD(T) on a cluster": -0.29, "HSE06-D3(BJ)": -0.42, "rev-vdW-DF2": -0.35, "RPBE": -0.04, "ωB97M-V": -0.26}, "agreement": "The slab's 4 methods with dispersion agree on the sign, and span 0.16 eV, or 53% of r²SCAN+rVV10's value. RPBE, without dispersion, has the same sign as r²SCAN+rVV10.", "zero_point_term_to_add_eV": {"r²SCAN+rVV10": -0.05}}, {"quantity": "desorption energy of what leaves", "definition": "The energy of the products apart less that of the path's end. It includes the surface's relaxation afterwards, and no barrier to it was searched for.", "eV": {"r²SCAN+rVV10": 0.03, "CCSD(T) on a cluster": 0.04, "HSE06-D3(BJ)": 0.06, "rev-vdW-DF2": 0.04, "RPBE": -0.01, "ωB97M-V": 0.05}, "agreement": "The slab's 4 methods with dispersion agree on the sign, and span 0.03 eV.", "zero_point_term_to_add_eV": {"r²SCAN+rVV10": -0.05}}], "rate_constants": {"about": "log₁₀ of rates in s⁻¹ over one saddle at one site, by harmonic transition-state theory. Each takes its method's energies, and r²SCAN+rVV10's quantum vibrations of the atoms that the zero-point terms cover, with those under 50 cm⁻¹ raised to that. The spread is that of the methods with dispersion. It isn't the whole error, since tunnelling, other paths, anharmonic motion and the other atoms' entropy are left out. None is given where a barrier is too low for the theory, or from a molecule that the method binds by under 3kT. They haven't been checked against measurements, and aren't rates of growth or etching.", "tables": [{"of": "From the gas over the saddle. It's for a free site and an ideal gas at 1 Torr, and holds while adsorbed molecules mostly desorb again. None is given where they would mostly fill the site.", "rates": [{"celsius": 400, "log10_per_second": {"r²SCAN+rVV10": -11.5, "CCSD(T) on a cluster": -14.3, "HSE06-D3(BJ)": -11.0, "rev-vdW-DF2": -10.9, "RPBE": -14.5, "ωB97M-V": -14.5}, "spread_in_decades": 3.6}, {"celsius": 600, "log10_per_second": {"r²SCAN+rVV10": -8.2, "CCSD(T) on a cluster": -10.3, "HSE06-D3(BJ)": -7.8, "rev-vdW-DF2": -7.7, "RPBE": -10.4, "ωB97M-V": -10.4}, "spread_in_decades": 2.7}, {"celsius": 800, "log10_per_second": {"r²SCAN+rVV10": -6.0, "CCSD(T) on a cluster": -7.7, "HSE06-D3(BJ)": -5.7, "rev-vdW-DF2": -5.6, "RPBE": -7.8, "ωB97M-V": -7.8}, "spread_in_decades": 2.2}, {"celsius": 1000, "log10_per_second": {"r²SCAN+rVV10": -4.5, "CCSD(T) on a cluster": -6.0, "HSE06-D3(BJ)": -4.2, "rev-vdW-DF2": -4.2, "RPBE": -6.0, "ωB97M-V": -6.0}, "spread_in_decades": 1.8}]}, {"of": "From the path's start over the saddle. The molecule can desorb instead, so this doesn't rank gases by how readily they react.", "rates": [{"celsius": 400, "log10_per_second": {"r²SCAN+rVV10": null, "CCSD(T) on a cluster": -6.5, "HSE06-D3(BJ)": -3.5, "rev-vdW-DF2": null, "RPBE": null, "ωB97M-V": -6.7}}, {"celsius": 600, "log10_per_second": {"r²SCAN+rVV10": null, "CCSD(T) on a cluster": null, "HSE06-D3(BJ)": 0.1, "rev-vdW-DF2": null, "RPBE": null, "ωB97M-V": null}}]}]}, "states": {"about": "All of these are r²SCAN+rVV10's, unless a key names another method. An atom's number is its place in the cell, and a bonded neighbour is any atom within about 1.3 times the sum of the covalent radii, which at a saddle can be a mere contact. Energies count from the surface before the step, with any arriving gas far away. An imaginary wavenumber is from DFT's curvature along a direction that the optimiser's model gave, so its size is a lower limit. Stiff vibrations are the harmonic ones above 1300 cm⁻¹, of the atoms around the reacting bonds alone. Bader's charges are left out where their basins were doubtful, and on a slab with covalent bonds between like atoms, where their signs can mislead. Löwdin's are on another scale, and are too positive by the electrons that their orbitals miss, as their mean shows. A slab's gap and edges are those of the whole thin slab at its k-points, surface states and underside included, so they aren't the material's own. Those points omit Γ, so they can overstate even the slab's gap, and serve only to compare states. Where a molecule has no bound empty level, its LUMO is a state of its box. The dipole is the whole cell's, and is positive where its positive end is on top.", "in_order": [{"state": "the surface before the step", "is": "a minimum", "lengths_Å": {"Si11–H159": 1.49}, "stiff_vibrations_per_cm": [2156, 2163], "bonded_neighbours_Å": {"Si11": "H159 1.49, Si23 2.34, Si27 2.34, Si12 2.40", "H159": "Si11 1.49"}, "loewdin_charges_e": {"Si11": 0.15, "H159": -0.04, "mean of all atoms": 0.04}, "gap_eV": {"r²SCAN+rVV10": 1.93, "HSE06-D3(BJ)": 2.41}, "band_edges_from_the_vacuum_eV": {"r²SCAN+rVV10": {"highest_filled": -5.28, "lowest_empty": -3.35}, "HSE06-D3(BJ)": {"highest_filled": -5.54, "lowest_empty": -3.13}}, "dipole_e_Å": 0.24}, {"state": "the arriving gas", "is": "a molecule of PH₃", "lengths_Å": {"P161–H162": 1.42}, "stiff_vibrations_per_cm": [2395, 2403, 2405], "bonded_neighbours_Å": {"P161": "H162 1.42, H163 1.42, H164 1.42", "H162": "P161 1.42"}, "loewdin_charges_e": {"P161": 0.06, "H162": 0.04, "mean of all atoms": 0.05}, "homo_lumo_gap_eV": {"r²SCAN+rVV10": 6.77, "HSE06-D3(BJ)": 6.92}}, {"state": "the path's start", "is": "a minimum", "energy_eV": -0.18, "lengths_Å": {"P161–Si11": 3.85, "H162–H159": 2.62, "P161–H162": 1.42, "Si11–H159": 1.49}, "stiff_vibrations_per_cm": [2157, 2168, 2385, 2395, 2405], "bonded_neighbours_Å": {"Si11": "H159 1.49, Si27 2.34, Si23 2.34, Si12 2.40", "H159": "Si11 1.49", "P161": "H162 1.42, H163 1.42, H164 1.42", "H162": "P161 1.42"}, "loewdin_charges_e": {"Si11": 0.16, "H159": -0.06, "P161": 0.06, "H162": 0.04, "mean of all atoms": 0.04}, "gap_eV": {"r²SCAN+rVV10": 1.93, "HSE06-D3(BJ)": 2.41}, "dipole_e_Å": 0.33}, {"state": "the saddle", "is": "a saddle", "energy_eV": 1.92, "lengths_Å": {"P161–Si11": 2.37, "H162–H159": 1.23, "P161–H162": 1.55, "Si11–H159": 1.78}, "angles_deg": {"H162–P161–Si11": 78, "H159–Si11–P161": 61, "P161–H162–H159": 102, "Si11–H159–H162": 114}, "imaginary_wavenumber_per_cm": 1392, "stiff_vibrations_per_cm": [1805, 2132, 2152, 2430], "bonded_neighbours_Å": {"Si11": "H159 1.78, Si27 2.34, Si23 2.38, Si12 2.42, P161 2.37", "H159": "Si11 1.78", "P161": "H163 1.41, H164 1.46, H162 1.55, Si11 2.37", "H162": "P161 1.55"}, "loewdin_charges_e": {"Si11": 0.17, "H159": -0.12, "P161": 0.19, "H162": 0.1, "mean of all atoms": 0.04}, "gap_eV": {"r²SCAN+rVV10": 1.86, "HSE06-D3(BJ)": 2.33}, "dipole_e_Å": 0.42}, {"state": "the path's end", "is": "a minimum", "energy_eV": -0.3, "lengths_Å": {"P161–Si11": 2.27, "H162–H159": 0.74, "P161–H162": 3.27, "Si11–H159": 4.84}, "stiff_vibrations_per_cm": [2156, 2364, 2375, 4398], "bonded_neighbours_Å": {"Si11": "P161 2.27, Si23 2.34, Si27 2.34, Si12 2.40", "H159": "H162 0.74", "P161": "H163 1.42, H164 1.42, Si11 2.27", "H162": "H159 0.74"}, "loewdin_charges_e": {"Si11": 0.14, "H159": 0.03, "P161": -0.01, "H162": 0.03, "mean of all atoms": 0.04}, "gap_eV": {"r²SCAN+rVV10": 1.93, "HSE06-D3(BJ)": 2.4}, "dipole_e_Å": 0.19}, {"state": "the surface after the step", "is": "a minimum", "lengths_Å": {"P161–Si11": 2.27}, "stiff_vibrations_per_cm": [2154, 2361, 2374], "bonded_neighbours_Å": {"Si11": "P161 2.27, Si27 2.34, Si23 2.34, Si12 2.40", "P161": "H163 1.42, H164 1.42, Si11 2.27"}, "loewdin_charges_e": {"Si11": 0.14, "P161": -0.01, "mean of all atoms": 0.04}, "gap_eV": {"r²SCAN+rVV10": 1.93, "HSE06-D3(BJ)": 2.4}, "band_edges_from_the_vacuum_eV": {"r²SCAN+rVV10": {"highest_filled": -5.31, "lowest_empty": -3.39}, "HSE06-D3(BJ)": {"highest_filled": -5.57, "lowest_empty": -3.17}}, "dipole_e_Å": 0.19}, {"state": "the leaving gas", "is": "a molecule of H₂", "lengths_Å": {"H162–H159": 0.74}, "stiff_vibrations_per_cm": [4429], "bonded_neighbours_Å": {"H159": "H162 0.74", "H162": "H159 0.74"}, "loewdin_charges_e": {"H159": 0.04, "H162": 0.04, "mean of all atoms": 0.04}, "homo_lumo_gap_eV": {"r²SCAN+rVV10": 10.91, "HSE06-D3(BJ)": 11.48}}]}, "structures": {"about": "Positions in Å of the reacting groups and the atoms that hold them, with the vacuum along +z. The slab is periodic in its plane, so two bonded atoms may be printed a cell apart. The minima and saddles are r²SCAN+rVV10's.", "the path's start": "Si11 8.30 7.58 15.10; Si12 10.70 7.58 15.08; Si23 7.67 5.68 13.89; Si27 7.68 9.47 13.85; H159 7.81 7.63 16.50; P161 5.69 5.99 17.43; H162 5.67 7.29 17.98; H163 6.76 5.56 18.27; H164 4.69 5.51 18.31", "the saddle": "Si11 8.26 7.63 15.16; Si12 10.68 7.53 15.09; Si23 7.70 5.72 13.86; Si27 7.65 9.48 13.85; H159 8.43 8.65 16.62; P161 6.75 7.33 16.97; H162 7.43 8.66 17.35; H163 7.72 6.66 17.76; H164 5.67 6.41 17.31", "the path's end": "Si11 8.25 7.57 15.10; Si12 10.66 7.57 15.09; Si23 7.67 5.68 13.84; Si27 7.68 9.46 13.85; H159 10.25 10.02 18.77; P161 7.46 7.70 17.22; H162 9.56 9.75 18.66; H163 7.78 6.35 17.54; H164 6.12 7.37 16.85"}, "run_times": ["relaxations with the learned potential PET-MAD and D3(BJ) (160 atoms): 22 s on 8 vCPUs (AMD EPYC).", "search for the step's paths with the learned potential PET-MAD and D3(BJ) (164 atoms): 1,782 s on 16 vCPUs (AMD EPYC).", "r²SCAN+rVV10 relaxation in our DFT code, with the learned potential PET-MAD choosing the steps, 4 runs (160 to 164 atoms): 52 to 101 s each on 16 vCPUs (AMD EPYC).", "r²SCAN+rVV10 single point in our DFT code, with a search for lower electronic states, 7 runs (160 to 164 atoms): 94 to 245 s each on 16 vCPUs (AMD EPYC, Intel Xeon).", "r²SCAN+rVV10 relaxation of a molecule in our DFT code, with the learned potential PET-MAD choosing the steps, 3 runs (2 to 4 atoms): 11 to 22 s each on 8 vCPUs (AMD EPYC).", "r²SCAN+rVV10 single point of a molecule in our DFT code, with a search for lower electronic states, 2 runs (2 to 4 atoms): 16 to 18 s each on 8 vCPUs (AMD EPYC).", "r²SCAN+rVV10 search for saddles and their ends in our DFT code, with the learned potential PET-MAD choosing the steps (164 atoms): 1,204 s on 16 vCPUs (AMD EPYC).", "rev-vdW-DF2 single point of a molecule in our DFT code, with a search for lower electronic states, 2 runs (2 to 4 atoms): 9 s each on 8 vCPUs (AMD EPYC).", "RPBE single point of a molecule in our DFT code, with a search for lower electronic states, 2 runs (2 to 4 atoms): 5 to 6 s each on 8 vCPUs (AMD EPYC).", "HSE06-D3(BJ) single point of a molecule in our DFT code, with a search for lower electronic states, 2 runs (2 to 4 atoms): 8 to 10 s each on 8 vCPUs (AMD EPYC).", "ωB97M-V single point of a molecule in our DFT code, with a search for lower electronic states, 2 runs (2 to 4 atoms): 23 to 29 s each on 8 vCPUs (AMD EPYC).", "rev-vdW-DF2 single point in our DFT code, with a search for lower electronic states (160 atoms): 51 s on 16 vCPUs (AMD EPYC).", "RPBE single point in our DFT code, with a search for lower electronic states (160 atoms): 61 s on 16 vCPUs (AMD EPYC).", "HSE06-D3(BJ) single point in our DFT code, with a search for lower electronic states (160 atoms): 19 s on one H200.", "ωB97M-V single point in our DFT code, with a search for lower electronic states (160 atoms): 76 s on one H200.", "rev-vdW-DF2 single points on 4 structures in our DFT code, with a search for lower electronic states (164 atoms): 493 s on 16 vCPUs (Intel Xeon).", "RPBE single points on 4 structures in our DFT code, with a search for lower electronic states (164 atoms): 594 s on 16 vCPUs (Intel Xeon).", "HSE06-D3(BJ) single points on 4 structures in our DFT code, with a search for lower electronic states (164 atoms): 3,421 s on 16 vCPUs (AMD EPYC).", "a run of our DFT code that needed more memory (162 atoms): 1,457 s on 16 vCPUs (Intel Xeon).", "ωB97M-V single points on 4 structures in our DFT code, with a search for lower electronic states (164 atoms): 310 s on one H100.", "r²SCAN+rVV10 force constants by finite differences in our DFT code, 5 runs (160 to 164 atoms): 310 to 1,032 s each on 16 vCPUs (AMD EPYC).", "r²SCAN+rVV10 force constants by finite differences in our DFT code, 2 runs (2 to 4 atoms): 22 to 36 s each on 8 vCPUs (AMD EPYC).", "single points of a molecule or a capped cluster in HSE06-D3(BJ), ωB97M-V, r²SCAN+rVV10, in a triple-zeta basis, in our DFT code, 7 runs (2 to 18 atoms): 3 to 46 s each on 8 vCPUs (AMD EPYC, Intel Xeon).", "CCSD(T) of a molecule or a capped cluster in a triple-zeta basis, with MP2 in a quadruple-zeta one, in our DFT code, 7 runs (2 to 18 atoms): 3 to 244 s each on 8 vCPUs (AMD EPYC, Intel Xeon)."]}